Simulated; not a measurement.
{"material": "CaTiO₃/LaGaO₃ on LaAlO₃(001)", "family": "junctions of perovskite oxides", "design": {"substrate": "LaAlO3", "face": "001", "first": "CaTiO3", "second": "LaGaO3"}, "junction": "CaTiO₃/LaGaO₃ on LaAlO₃(001)", "structure": "perovskite", "substrate": "LaAlO₃", "face": "(001)", "method": {"program": "dft", "version": "0.2.0 for most permittivities and relaxations of superlattices", "settings": "PAW at 520 eV. Each layer is relaxed in r²SCAN as a strained bulk crystal. Its band edges are those of a dielectric-dependent hybrid, which is PBE0 with its share of exact exchange set once to the inverse of the layer's electronic permittivity in r²SCAN. r²SCAN adds the shifts from a finer k-mesh and from spin–orbit coupling. The potentials at the atoms of an r²SCAN superlattice line up the two layers, whose middles are held while the interfaces relax, and the barriers are the mean of its two interfaces'."}, "check_against_measurements": {"summary": "The barrier for holes was compared with five measured junctions (Schafranek et al., 2011; Treske et al., 2015; Baniecki et al., 2017; Kim et al., 2019; Hoffmann et al., 2026), which are too few for a verdict. Two of the five are photoemission values that their authors think 0.3 and 0.4 eV too small, and two more junctions were left out since laboratories disagree. Its mean error was 0.58 eV in a value, more than the measured values' mean size of 0.34 eV, and 0.43 eV in a change between two junctions, which beats predicting no change (0.73 eV) only through one of the five. Two barriers calculated as 1.1 eV were measured as 0.16 and 0.30 eV, and one calculated as −0.54 eV as 0.15 eV. HSE06, which hadn't been chosen beforehand, did better on the same five, with 0.37 eV in a value and 0.16 eV in a change. The barrier for electrons did worse than predicting no change, with a mean error of 1.2 eV on six junctions, whose values were derived from valence offsets and gaps, or from tunnelling fits that their authors call underestimates (Kim et al., 2017 and 2019; Cho et al., 2021). Alloys and the gaps are unchecked.", "properties": {"barrier for holes": {"bar": "missed, with too few cases, an error in a change of 0.43 eV, against a bar of 0.35 and 0.73 for predicting no change, and an error in a value of 0.58 eV, against a bar of 0.17", "least_change_taken_as_resolved": "0.75 eV"}}, "failed": {"barrier for electrons": "an error in a change of 0.83 eV, against a bar of 0.13 and 0.27 for predicting no change"}}, "warnings": "An alloy is one small ordered cell, the interfaces are undoped, and the atoms don't vibrate. Whether a layer could be grown, or would relax its strain, separate or take another structure, is untested. Each bulk layer keeps a centre of inversion, so a ferroelectric is calculated unpolarised. The superlattice's free planes can polarise. In five junctions with a titanate, barring their moves in the plane changed the r²SCAN line-up by up to 0.05 eV. Relaxed in the DFT code's r²SCAN, eleven alloys' lattice constants lay from 0.1% below to 0.8% above the interpolated ones, so an alloy's strains can be out by that much. Two B cations in equal amounts are in rock-salt order, whose gap may be far from a random alloy's. The layers share an AO plane at one interface and a BO₂ plane at the other, and the barriers are the mean of the two. Those planes leave no charge even where the cations' valences differ, so any electron gas is left out.", "definitions": "The barrier for electrons is the second layer's conduction edge less the first's, and that for holes is the first's valence edge less the second's. Of the four methods, the last is the result, and the only one that the check against measurements speaks of. The substrate only sets the lattice in the plane. Strain is positive under tension, against a lattice that in an alloy is interpolated linearly between calculated ones.", "barriers_from_the_first_layer_into_the_second_eV": {"r²SCAN": {"electrons": 1.534, "holes": -0.324}, "HSE06": {"electrons": 1.275, "holes": -0.243}, "dielectric-dependent hybrid": {"electrons": 1.434, "holes": -0.027}, "that hybrid with spin–orbit coupling": {"electrons": 1.44, "holes": -0.027}}, "calculated_alignment": "between straddling and staggered, as one barrier is under 0.1 eV", "layers": [{"material": "CaTiO₃", "is_an_ordered_model_of_an_alloy": false, "strains_along_the_cell_vectors_in_the_plane_percent": [-0.7, -0.7], "principal_strains_in_the_plane_percent": [-0.7, -0.7], "strain_along_the_growth_percent": 0.36, "mean_bonds_A": {"Ti–O": 1.951}, "mean_B_O_B_angles_degrees": {"in the plane": 154.0, "across the plane": 155.7}, "electronic_permittivity_r2scan": 5.63, "share_of_exact_exchange": 0.178, "orbitals_of_the_edges_r2scan": {"valence": {"O 2p": 0.993}, "conduction": {"O 2p": 0.029, "Ti 3d": 0.971}}, "gap_eV": {"r²SCAN": 2.774, "HSE06": 3.879, "dielectric-dependent hybrid": 3.94, "that hybrid with spin–orbit coupling": 3.935}, "structure_before_relaxing_A": {"symbols": ["O", "O", "O", "O", "O", "O", "O", "O", "O", "O", "O", "O", "Ti", "Ti", "Ti", "Ti", "Ca", "Ca", "Ca", "Ca"], "cell": [[5.363, 0.0, 0.0], [0.0, 5.363, 0.0], [0.0, 0.0, 7.670426]], "positions": [[1.206675, 1.474825, -0.191765], [3.888175, 1.206675, 0.191765], [1.474825, 4.156325, -0.191765], [4.156325, 3.888175, 0.191765], [0.268144, 0.0, 1.917606], [2.413356, 2.6815, 1.917606], [1.206675, 1.474825, 4.026978], [3.888175, 1.206675, 3.643448], [1.474825, 4.156325, 4.026978], [4.156325, 3.888175, 3.643448], [-0.268144, 0.0, 5.752819], [2.949644, 2.6815, 5.752819], [0.0, 0.0, 0.0], [2.6815, 2.6815, 0.0], [0.0, 0.0, 3.835213], [2.6815, 2.6815, 3.835213], [2.6815, 0.0, 1.917606], [0.0, 2.6815, 1.917606], [2.6815, 0.0, 5.752819], [0.0, 2.6815, 5.752819]]}, "structure_after_relaxing_A": {"symbols": ["O", "O", "O", "O", "O", "O", "O", "O", "O", "O", "O", "O", "Ti", "Ti", "Ti", "Ti", "Ca", "Ca", "Ca", "Ca"], "cell": [[5.363, 0.0, 0.0], [0.0, 5.363, 0.0], [0.0, 0.0, 7.665549]], "positions": [[1.114573, 1.56676, 7.36592], [3.796073, 1.11474, 0.299628], [1.566927, 4.24826, 7.36592], [4.248427, 3.79624, 0.299628], [0.401265, 0.093115, 1.916387], [2.280235, 2.774615, 1.916387], [1.114573, 1.56676, 4.132403], [3.796073, 1.11474, 3.533146], [1.566927, 4.24826, 4.132403], [4.248427, 3.79624, 3.533146], [4.961735, -0.093115, 5.749161], [3.082765, 2.588385, 5.749161], [0.0, 0.0, 0.0], [2.6815, 2.6815, 0.0], [0.0, 0.0, 3.832774], [2.6815, 2.6815, 3.832774], [2.71744, -0.205067, 1.916387], [-0.03594, 2.476433, 1.916387], [2.64556, 0.205067, 5.749161], [0.03594, 2.886567, 5.749161]]}}, {"material": "LaGaO₃", "is_an_ordered_model_of_an_alloy": false, "strains_along_the_cell_vectors_in_the_plane_percent": [-2.65, -2.65], "principal_strains_in_the_plane_percent": [-2.65, -2.65], "strain_along_the_growth_percent": 2.48, "mean_bonds_A": {"Ga–O": 1.958}, "mean_B_O_B_angles_degrees": {"in the plane": 157.1, "across the plane": 169.9}, "electronic_permittivity_r2scan": 4.66, "share_of_exact_exchange": 0.215, "orbitals_of_the_edges_r2scan": {"valence": {"O 2p": 0.943, "Ga 3d": 0.006, "La 5p": 0.018, "La 5d": 0.019, "La 4f": 0.013}, "conduction": {"O 2s": 0.043, "O 2p": 0.048, "La 5d": 0.864, "La 4f": 0.045}}, "gap_eV": {"r²SCAN": 3.984, "HSE06": 4.912, "dielectric-dependent hybrid": 5.347, "that hybrid with spin–orbit coupling": 5.348}, "structure_before_relaxing_A": {"symbols": ["O", "O", "O", "O", "O", "O", "O", "O", "O", "O", "O", "O", "Ga", "Ga", "Ga", "Ga", "La", "La", "La", "La"], "cell": [[5.363, 0.0, 0.0], [0.0, 5.363, 0.0], [0.0, 0.0, 7.916559]], "positions": [[1.206675, 1.474825, -0.197937], [3.888175, 1.206675, 0.197937], [1.474825, 4.156325, -0.197937], [4.156325, 3.888175, 0.197937], [0.268119, 0.0, 1.97914], [2.413381, 2.6815, 1.97914], [1.474825, 1.206675, 4.156216], [4.156325, 1.474825, 3.760343], [1.206675, 3.888175, 4.156216], [3.888175, 4.156325, 3.760343], [-0.268119, 0.0, 5.937419], [2.949619, 2.6815, 5.937419], [0.0, 0.0, 0.0], [2.6815, 2.6815, 0.0], [0.0, 0.0, 3.958279], [2.6815, 2.6815, 3.958279], [2.6815, 0.0, 1.97914], [0.0, 2.6815, 1.97914], [2.6815, 0.0, 5.937419], [0.0, 2.6815, 5.937419]]}, "structure_after_relaxing_A": {"symbols": ["O", "O", "O", "O", "O", "O", "O", "O", "O", "O", "O", "O", "Ga", "Ga", "Ga", "Ga", "La", "La", "La", "La"], "cell": [[5.363, 0.0, 0.0], [0.0, 5.363, 0.0], [0.0, -0.080652, 7.98294]], "positions": [[1.084162, 1.517995, 7.859433], [3.765662, 1.082853, 0.123507], [1.597338, 4.199495, 7.859433], [4.278838, 3.764353, 0.123507], [0.17605, -0.020163, 1.995735], [2.50545, 2.661337, 1.995735], [1.597338, 1.042527, 4.114977], [4.278838, 1.558321, 3.867963], [1.084162, 3.724027, 4.114977], [3.765662, 4.239821, 3.867963], [5.18695, -0.060489, 5.987205], [2.85755, 2.621011, 5.987205], [0.0, 0.0, 0.0], [2.6815, 2.6815, -0.0], [0.0, -0.040326, 3.99147], [2.6815, 2.641174, 3.99147], [2.675591, -0.020163, 1.995735], [0.005909, 2.661337, 1.995735], [2.687409, -0.060489, 5.987205], [-0.005909, 2.621011, 5.987205]]}}], "superlattice": {"thicknesses_A": {"CaTiO₃": 21.1, "LaGaO₃": 25.9}, "atoms_held": [1, 3, 6, 8, 11, 14, 17, 20, 23, 26, 29, 31, 34, 36, 39, 42, 45, 48, 51, 53, 56, 59, 63, 66, 70, 73, 76, 79, 82, 85, 89, 92, 95, 98, 102, 105, 108, 111, 115, 118], "structure_before_relaxing_A": {"symbols": ["O", "O", "O", "O", "O", "O", "O", "O", "O", "O", "O", "O", "O", "O", "O", "O", "O", "O", "O", "O", "O", "O", "O", "O", "O", "O", "O", "O", "O", "O", "O", "O", "O", "Ti", "Ti", "Ti", "Ti", "Ti", "Ti", "Ti", "Ti", "Ti", "Ti", "Ti", "Ca", "Ca", "Ca", "Ca", "Ca", "Ca", "Ca", "Ca", "Ca", "Ca", "Ca", "O", "O", "O", "O", "O", "O", "O", "O", "O", "O", "O", "O", "O", "O", "O", "O", "O", "O", "O", "O", "O", "O", "O", "O", "O", "O", "O", "O", "O", "O", "O", "O", "O", "O", "O", "O", "O", "O", "O", "Ga", "Ga", "Ga", "Ga", "Ga", "Ga", "Ga", "Ga", "Ga", "Ga", "Ga", "Ga", "Ga", "La", "La", "La", "La", "La", "La", "La", "La", "La", "La", "La", "La", "La"], "cell": [[5.363, 0.0, 0.0], [0.0, 5.363, 0.0], [0.0, -0.262119, 47.024815]], "positions": [[1.114573, 1.304641, 46.725186], [1.114573, 1.56676, 7.36592], [1.114573, 1.56676, 15.031469], [3.796073, 1.11474, 7.965177], [3.796073, 1.11474, 15.630726], [1.566927, 3.986141, 46.725186], [1.566927, 4.24826, 7.36592], [1.566927, 4.24826, 15.031469], [4.248427, 3.79624, 7.965177], [4.248427, 3.79624, 15.630726], [0.401265, 0.093115, 1.916387], [0.401265, 0.093115, 9.581936], [0.401265, 0.093115, 17.247485], [2.280235, 2.774615, 1.916387], [2.280235, 2.774615, 9.581936], [2.280235, 2.774615, 17.247485], [1.114573, 1.56676, 4.132403], [1.114573, 1.56676, 11.797952], [1.114573, 1.56676, 19.463501], [3.796073, 1.11474, 3.533146], [3.796073, 1.11474, 11.198695], [3.796073, 1.11474, 18.864244], [1.566927, 4.24826, 4.132403], [1.566927, 4.24826, 11.797952], [1.566927, 4.24826, 19.463501], [4.248427, 3.79624, 3.533146], [4.248427, 3.79624, 11.198695], [4.248427, 3.79624, 18.864244], [4.961735, 5.269885, 5.749161], [4.961735, 5.269885, 13.41471], [3.082765, 2.588385, 5.749161], [3.082765, 2.588385, 13.41471], [3.082765, 2.588385, 21.080259], [0.0, 0.0, 0.0], [0.0, 0.0, 7.665549], [0.0, 0.0, 15.331098], [2.6815, 2.6815, 7.665549], [2.6815, 2.6815, 15.331098], [0.0, 0.0, 3.832774], [0.0, 0.0, 11.498323], [0.0, 0.0, 19.163872], [2.6815, 2.6815, 3.832774], [2.6815, 2.6815, 11.498323], [2.6815, 2.6815, 19.163872], [2.71744, 5.157933, 1.916387], [2.71744, 5.157933, 9.581936], [2.71744, 5.157933, 17.247485], [5.32706, 2.476433, 1.916387], [5.32706, 2.476433, 9.581936], [5.32706, 2.476433, 17.247485], [2.64556, 0.205067, 5.749161], [2.64556, 0.205067, 13.41471], [0.03594, 2.886567, 5.749161], [0.03594, 2.886567, 13.41471], [0.03594, 2.886567, 21.080259], [1.084162, 1.578484, 22.952488], [1.084162, 1.497832, 30.935428], [1.084162, 1.41718, 38.918368], [3.765662, 1.06269, 23.199502], [3.765662, 0.982038, 31.182442], [3.765662, 0.901386, 39.165382], [3.765662, 1.082853, 0.123507], [1.597338, 4.259984, 22.952488], [1.597338, 4.179332, 30.935428], [1.597338, 4.09868, 38.918368], [4.278838, 3.74419, 23.199502], [4.278838, 3.663538, 31.182442], [4.278838, 3.582886, 39.165382], [4.278838, 3.764353, 0.123507], [0.17605, -0.040326, 25.07173], [0.17605, -0.120978, 33.05467], [0.17605, -0.20163, 41.03761], [2.50545, 2.641174, 25.07173], [2.50545, 2.560522, 33.05467], [2.50545, 2.47987, 41.03761], [1.597338, 1.022364, 27.190972], [1.597338, 0.941712, 35.173912], [1.597338, 0.86106, 43.156852], [4.278838, 1.538158, 26.943958], [4.278838, 1.457506, 34.926898], [4.278838, 1.376854, 42.909838], [1.084162, 3.703864, 27.190972], [1.084162, 3.623212, 35.173912], [1.084162, 3.54256, 43.156852], [3.765662, 4.219658, 26.943958], [3.765662, 4.139006, 34.926898], [3.765662, 4.058354, 42.909838], [5.18695, 0.0, 21.08026], [5.18695, -0.080652, 29.0632], [5.18695, -0.161304, 37.04614], [5.18695, -0.241956, 45.02908], [2.85755, 2.600848, 29.0632], [2.85755, 2.520196, 37.04614], [2.85755, 2.439544, 45.02908], [0.0, -0.020163, 23.075995], [0.0, -0.100815, 31.058935], [0.0, -0.181467, 39.041875], [2.6815, 2.661337, 23.075995], [2.6815, 2.580685, 31.058935], [2.6815, 2.500033, 39.041875], [2.6815, 2.6815, 0.0], [0.0, -0.060489, 27.067465], [0.0, -0.141141, 35.050405], [0.0, -0.221793, 43.033345], [2.6815, 2.621011, 27.067465], [2.6815, 2.540359, 35.050405], [2.6815, 2.459707, 43.033345], [2.675591, -0.040326, 25.07173], [2.675591, -0.120978, 33.05467], [2.675591, -0.20163, 41.03761], [0.005909, 2.641174, 25.07173], [0.005909, 2.560522, 33.05467], [0.005909, 2.47987, 41.03761], [2.687409, 0.0, 21.08026], [2.687409, -0.080652, 29.0632], [2.687409, -0.161304, 37.04614], [2.687409, -0.241956, 45.02908], [5.357091, 2.600848, 29.0632], [5.357091, 2.520196, 37.04614], [5.357091, 2.439544, 45.02908]]}, "structure_after_relaxing_A": {"symbols": ["O", "O", "O", "O", "O", "O", "O", "O", "O", "O", "O", "O", "O", "O", "O", "O", "O", "O", "O", "O", "O", "O", "O", "O", "O", "O", "O", "O", "O", "O", "O", "O", "O", "Ti", "Ti", "Ti", "Ti", "Ti", "Ti", "Ti", "Ti", "Ti", "Ti", "Ti", "Ca", "Ca", "Ca", "Ca", "Ca", "Ca", "Ca", "Ca", "Ca", "Ca", "Ca", "O", "O", "O", "O", "O", "O", "O", "O", "O", "O", "O", "O", "O", "O", "O", "O", "O", "O", "O", "O", "O", "O", "O", "O", "O", "O", "O", "O", "O", "O", "O", "O", "O", "O", "O", "O", "O", "O", "O", "Ga", "Ga", "Ga", "Ga", "Ga", "Ga", "Ga", "Ga", "Ga", "Ga", "Ga", "Ga", "Ga", "La", "La", "La", "La", "La", "La", "La", "La", "La", "La", "La", "La", "La"], "cell": [[5.363, 0.0, 0.0], [0.0, 5.363, 0.0], [0.0, -0.262119, 47.024815]], "positions": [[1.133959, 1.257343, 46.736692], [1.114573, 1.56676, 7.36592], [1.112546, 1.568414, 15.022747], [3.796073, 1.11474, 7.965177], [3.792433, 1.111135, 15.620164], [1.542984, 3.95294, 46.749849], [1.566927, 4.24826, 7.36592], [1.568291, 4.251181, 15.040706], [4.248427, 3.79624, 7.965177], [4.250588, 3.795606, 15.632731], [0.385156, 0.082152, 1.9157], [0.401265, 0.093115, 9.581936], [0.391085, 0.122519, 17.242114], [2.294641, 2.764026, 1.942312], [2.280235, 2.774615, 9.581936], [2.286721, 2.750187, 17.239558], [1.106415, 1.559042, 4.134192], [1.114573, 1.56676, 11.797952], [1.102164, 1.592744, 19.488556], [3.792276, 1.095445, 3.535711], [3.796073, 1.11474, 11.198695], [3.77722, 1.10504, 18.902948], [1.56608, 4.248038, 4.134751], [1.566927, 4.24826, 11.797952], [1.593465, 4.282978, 19.367655], [4.261478, 3.784297, 3.538449], [4.248427, 3.79624, 11.198695], [4.245997, 3.809797, 18.852804], [4.95596, 5.267183, 5.752604], [4.961735, 5.269885, 13.41471], [3.080892, 2.583385, 5.755449], [3.082765, 2.588385, 13.41471], [3.030961, 2.685174, 21.071159], [0.011747, -0.036361, 0.062614], [0.0, -0.0, 7.665549], [-0.002255, 0.004291, 15.323395], [2.6815, 2.6815, 7.665549], [2.682742, 2.67848, 15.327829], [-0.007661, -0.001949, 3.865246], [0.0, 0.0, 11.498323], [-0.010137, -0.027085, 19.149978], [2.678519, 2.679079, 3.808753], [2.6815, 2.6815, 11.498323], [2.663662, 2.665367, 19.165088], [2.718145, 5.150968, 1.901469], [2.71744, 5.157933, 9.581936], [2.709848, 5.151314, 17.232675], [5.331634, 2.482477, 1.908556], [5.32706, 2.476433, 9.581936], [5.329082, 2.480253, 17.244983], [2.639852, 0.209256, 5.748525], [2.64556, 0.205067, 13.41471], [0.032496, 2.880063, 5.749583], [0.03594, 2.886567, 13.41471], [0.010329, 2.832821, 21.240302], [1.136172, 1.545472, 22.824342], [1.084162, 1.497832, 30.935428], [1.08769, 1.416113, 38.908145], [3.809228, 1.125286, 23.284754], [3.765662, 0.982038, 31.182442], [3.773903, 0.910681, 39.172445], [3.808112, 1.084424, 0.196324], [1.549046, 4.230461, 22.93612], [1.597338, 4.179332, 30.935428], [1.595053, 4.09726, 38.909414], [4.215452, 3.823637, 23.322588], [4.278838, 3.663538, 31.182442], [4.271704, 3.592389, 39.174387], [4.261211, 3.780127, 0.199511], [0.23865, 0.008422, 25.080923], [0.17605, -0.120978, 33.05467], [0.205426, -0.200963, 41.032714], [2.440544, 2.61924, 25.081449], [2.50545, 2.560522, 33.05467], [2.479329, 2.476263, 41.035858], [1.58874, 1.035412, 27.249285], [1.597338, 0.941712, 35.173912], [1.564384, 0.89379, 43.190185], [4.263865, 1.526119, 26.934835], [4.278838, 1.457506, 34.926898], [4.260203, 1.356116, 42.864514], [1.097469, 3.719514, 27.210233], [1.084162, 3.623212, 35.173912], [1.115656, 3.575614, 43.183205], [3.790412, 4.20079, 26.914406], [3.765662, 4.139006, 34.926898], [3.78735, 4.041855, 42.861905], [5.071308, -0.116965, 21.073085], [5.17128, -0.0871, 29.067079], [5.18695, -0.161304, 37.04614], [5.114287, -0.264237, 45.036918], [2.874373, 2.616334, 29.067195], [2.85755, 2.520196, 37.04614], [2.943415, 2.429794, 45.028164], [-0.008286, 0.006926, 23.088404], [0.0, -0.100815, 31.058935], [0.003363, -0.179291, 39.038042], [2.686734, 2.687501, 23.086846], [2.6815, 2.580685, 31.058935], [2.679326, 2.502018, 39.039419], [2.673214, 2.646609, 0.032972], [0.008968, -0.054014, 27.072201], [0.0, -0.141141, 35.050405], [-0.005387, -0.221851, 43.023297], [2.676234, 2.620058, 27.072431], [2.6815, 2.540359, 35.050405], [2.690914, 2.462301, 43.032888], [2.684479, -0.035976, 25.09627], [2.675591, -0.120978, 33.05467], [2.67695, -0.195835, 41.0294], [-0.002279, 2.648043, 25.07154], [0.005909, 2.560522, 33.05467], [0.007042, 2.484515, 41.029389], [2.640124, 0.12487, 21.210491], [2.693343, -0.087309, 29.071632], [2.687409, -0.161304, 37.04614], [2.680977, -0.236687, 45.010284], [5.359648, 2.599321, 29.060041], [5.357091, 2.520196, 37.04614], [5.367261, 2.435263, 45.004442]]}}, "run_times": ["r²SCAN relaxation of a strained layer in the DFT code, 4 runs (20 atoms): 26 to 58 s each on 16 vCPUs (AMD EPYC, Intel Xeon).", "r²SCAN bands and permittivity of a strained layer in the DFT code, 2 runs (20 atoms): 91 to 94 s each on 16 vCPUs (AMD EPYC, Intel Xeon).", "r²SCAN, HSE06, dielectric-dependent hybrid and spin–orbit levels of a strained layer in the DFT code, 2 runs (20 atoms): 71 to 93 s each on 16 vCPUs (AMD EPYC).", "r²SCAN relaxation of the superlattice (120 atoms): 161 s on 16 vCPUs (AMD EPYC)."]}